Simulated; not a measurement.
{"formula": "YRu2AlC", "space_group": "Cmcm", "property": "plasma frequency and Fermi velocity", "method": {"name": "r²SCAN", "program": "The DFT code and BoltzTraP2 26.3.1", "known_error": "In our tests on 28 metals, its plasma frequencies missed the measured ones by 13% in the median and were mostly too high, most of all in the magnets Fe and FeSn, at 1.7 and 2.6 times the measured."}, "notes": ["BoltzTraP2 interpolated the bands from 605 irreducible k-points. The sums over the Fermi surface are at 300 K, without spin–orbit coupling. The plasma frequency is Drude's, unscreened. All electrons are taken to have one mean free path λ, which isn't calculated. Correlations that make electrons heavier are left out."], "structure": {"cell": {"a": 3.898, "b": 11.129, "c": 7.204}, "sites": [["Y", "4c", 0, 0.4517, 0.25], ["Ru", "8f", 0, 0.1624, 0.0554], ["Al", "4c", 0, 0.7281, 0.25], ["C", "4a", 0, 0, 0]], "relaxed_in": "r²SCAN", "starting_structure": "a calculated one from the Alexandria database"}, "values": {"plasma_frequency_eV": 3.53, "rms_fermi_velocity_1e5_m_per_s": 3.02, "resistivity_times_mean_free_path_1e-16_ohm_m2": 12.7, "lowest_plasma_frequency_eV": 2.23, "highest_plasma_frequency_eV": 4.27, "resistivity_times_mean_free_path_along_best_axis_1e-16_ohm_m2": 8.52, "resistivity_times_mean_free_path_along_worst_axis_1e-16_ohm_m2": 29.8}, "ground_state": {"method": "r²SCAN", "program": "dft", "energy_above_hull_meV_per_atom": 36, "magnetic_order": "none"}, "notes_on_the_results": {"notes": ["The plasma frequency is 4.27 eV along c, 3.76 along a and 2.23 along b, with a root mean square of 3.53. On their own k-mesh, these sums have 0.82 states per eV and atom at the Fermi level.", "The resistivity times λ is 8.52 × 10⁻¹⁶ Ω m² along c, 11.8 along a and 29.8 along b, with a harmonic mean of 12.7."]}, "run_times": {"this_property": ["r²SCAN single point with band energies, 5 runs (10 atoms, 300 k-points): from 8 s (bands at 102 k-points) to 23 s (bands at 320 k-points) on 16 vCPUs (AMD EPYC), summing to 70 s.", "BoltzTraP2, band interpolation and Boltzmann transport, 3 runs (10 atoms, 6 bands): from 3 s (102 irreducible k-points) to 5 s (605 irreducible k-points) on 4 vCPUs (AMD EPYC), summing to 12 s.", "Together these used 19 vCPU-minutes."]}}